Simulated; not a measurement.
{"reaction": "MoF3 → MoF2 + F", "what": "Loss of F from molybdenum trifluoride as a radical, in the gas", "about": "Each species is calculated as one uncharged molecule in vacuum, in its lowest form found, whatever its form in a real solid, liquid or vapour. Molecules are chosen to fill series, and some have never been made.", "series": ["Loss of F from MF3 as a radical, in the gas", "Loss of X from MoX3 as a radical, in the gas", "Loss of F from MoFₙ as a radical, in the gas"], "method": {"program": "Our DFT code, in Gaussian basis sets, with all electrons and scalar relativity (X2C).", "structures": "Shapes, conformers and spins were searched with the learned potential OrbMol-v2. The lowest few of each spin were then relaxed in PBE0-D3(BJ), which also gave the harmonic vibrations. That used x2c-TZVPPall on C and H, and the energies' basis on other atoms.", "energies": "Single points on those structures, each with a search for lower electronic states, in x2c-TZVPPall (quadruple zeta from K on) with added diffuse functions, and with no counterpoise correction. Open shells are unrestricted, and so is a singlet where that lowers it. Each species has the spin that is lowest in ωB97M-V, which is the main method. ωB97M(2) is a double hybrid. Its second-order term can fail badly for a partly filled d shell, above all in the first row.", "CCSD(T)": "On restricted Hartree–Fock orbitals, in x2c-TZVPPall, plus MP2's change on going to x2c-QZVPPall with added diffuse functions. Hf to Hg instead have cc-pwCVTZ-PP and cc-pwCVQZ-PP, with core potentials. The valence is correlated, with any shells just under it, and the rest is frozen. It isn't extrapolated to a complete basis.", "ωB97M-V in PySCF": "A repeat in a second code, PySCF, on the same structures, in def2-TZVPPD, which has core potentials beyond Kr and otherwise no relativity.", "thermal_terms": "An ideal gas at 1 bar, of rigid rotors with PBE0-D3(BJ)'s unscaled harmonic vibrations. The entropy of modes under about 100 cm⁻¹ is damped by Grimme's formula. Only one conformer counts, so entropies and free energies of floppy molecules are rough. All the methods share these terms, and the spin–orbit shift.", "charges_and_bond_orders": "Intrinsic charges and spin populations come from our DFT code's own form of intrinsic atomic orbitals, and bond orders are Wiberg–Mayer indices in similar orbitals.", "spin_orbit_coupling": "Its shift is that of self-consistent two-component PBE0, in a triple-zeta basis with spin–orbit core potentials on heavy atoms. A light degenerate radical has its first-order lowering instead, and a free F, Cl or Br atom has its hydride's shift plus that lowering (an atom's from our DFT code's built-in PBE atom)."}, "check_against_measurements": "On 30 measured transition metals' bond enthalpies (nearly all to F, Cl or methyl, and none of them to Zr or Hf), ωB97M-V is off by a mean of 18 kJ/mol (4.8%), and passes the marks that were set beforehand. Its changes between like molecules are 23% off, and 47 of the 49 clear ones have the right sign. The other methods' mean errors are PBE0-D3(BJ) 3.7%, r²SCAN-D4 6.2%, ωB97M(2) 5.3%, CCSD(T) 3.8% on 25. CCSD(T)'s leaves out 1 case with a free Cu atom or opposed spins, withheld by a rule made after this check showed that such values can be far off.", "check_of_the_search": "Of 139 random reactions that were searched again, with 2.5 times the effort and other random starts, 0 of 263 species and 2 of 32 saddles came out over 4 kJ/mol lower. The largest fall in a barrier was 41 kJ/mol (13%). The reaction enthalpies moved by a mean of 0.1 kJ/mol (0.04%). That leaves out 1 whose repeat hadn't ended.", "products_less_reactants": {"enthalpy_at_298_K_kJ_per_mol": {"ωB97M-V": 528.5, "PBE0-D3(BJ)": 517.1, "r²SCAN-D4": 530.9, "ωB97M(2)": 527.7, "CCSD(T)": 521.4, "ωB97M-V in PySCF": 528.0}, "agreement": "The 6 values agree on its sign. They span 14 kJ/mol, or 3% of ωB97M-V's.", "its_parts_kJ_per_mol": {"ωB97M-V electronic energy": 533.7, "spin–orbit shift": -1.8, "PBE0-D3(BJ) zero-point energy": -6.6, "heating to 298 K": 3.1}, "PBE0-D3(BJ)_entropy_at_298_K_J_per_mol_K": 138, "ωB97M-V_Gibbs_energy_at_1_bar_kJ_per_mol": {"298 K": 487, "500 K": 459, "700 K": 431}, "D3(BJ)_dispersion's_part_of_PBE0's_value_kJ_per_mol": 1.8}, "the_broken_bond_in_PBE0-D3(BJ)": {"ligand": "F", "distances_Å": {"Mo–F": 1.852}, "bond_order": 0.8, "relaxed_force_constant_N_per_m": 433, "ligand's_intrinsic_charge_e": -0.5, "ligand's_Bader_charge_e": -0.65, "electronic_energy_to_part_the_unrelaxed_fragments_kJ_per_mol": 527, "their_relaxation_afterwards_kJ_per_mol": {"the rest": -6, "the ligand": 0}}, "ceilings_on_the_rate": {"method": "A rough ceiling, as no path was searched: the equilibrium constant, times the rate at which the two products would rejoin if every collision of hard spheres 5 Å across did so, and at most kT/h. A barrier to rejoining, a change of spin or the need to line up makes the real rate lower, perhaps by powers of ten. It's the forward rate alone, in the high-pressure limit, so a small molecule at a reactor's pressure can be far slower, and a surface far faster. The rates aren't checked against measurements, and an error of 10 kJ/mol changes one 8-fold at 300 °C. The methods share their entropies, whose error can be tenfold too, and isn't in the spread.", "200 °C": {"log10_of_the_rate_per_s": {"ωB97M-V": -41.1, "PBE0-D3(BJ)": -39.9, "r²SCAN-D4": -41.4, "ωB97M(2)": -41.0, "CCSD(T)": -40.3}, "spread_across_methods_in_powers_of_ten": 1.5, "in_ωB97M-V": {"set_by": "the products' parting", "ΔH_kJ_per_mol": 529, "log10_of_the_prefactor_of_exp(−ΔH/RT)_per_s": 17.3}}, "300 °C": {"log10_of_the_rate_per_s": {"ωB97M-V": -31.0, "PBE0-D3(BJ)": -29.9, "r²SCAN-D4": -31.2, "ωB97M(2)": -30.9, "CCSD(T)": -30.3}, "spread_across_methods_in_powers_of_ten": 1.3, "in_ωB97M-V": {"set_by": "the products' parting", "ΔH_kJ_per_mol": 529, "log10_of_the_prefactor_of_exp(−ΔH/RT)_per_s": 17.2}}, "400 °C": {"log10_of_the_rate_per_s": {"ωB97M-V": -23.8, "PBE0-D3(BJ)": -23.0, "r²SCAN-D4": -24.0, "ωB97M(2)": -23.8, "CCSD(T)": -23.3}, "spread_across_methods_in_powers_of_ten": 1.1, "in_ωB97M-V": {"set_by": "the products' parting", "ΔH_kJ_per_mol": 529, "log10_of_the_prefactor_of_exp(−ΔH/RT)_per_s": 17.2}}}, "species": [{"species": "MoF3", "name": "molybdenum trifluoride", "formula": "F3Mo", "spin": "quartet", "⟨S²⟩_in_ωB97M-V": 3.756, "spins_tried": ["doublet", "quartet"], "electronic_energies_of_other_low_spins_over_this_one_kJ_per_mol": {"broken-symmetry doublet (a mixture of spins, with ⟨S²⟩ = 1.61 in ωB97M-V)": {"ωB97M-V": 59.5, "PBE0-D3(BJ)": 64.4, "r²SCAN-D4": 52.3, "ωB97M(2)": 64.7}}, "starts_relaxed": {"by the learned potential": 34, "by DFT, until clearly higher": 10}, "in_PBE0-D3(BJ)": {"bonds_to_the_centre": [{"ligand": "F", "count": 3, "distances_Å": {"Mo–F": 1.852}, "bond_order": 0.8, "relaxed_force_constant_N_per_m": 433, "ligand's_intrinsic_charge_e": -0.5}], "angles_degrees": {"F–Mo–F": [120]}, "centre's_charge_e": {"intrinsic": 1.51, "Bader": 1.95}, "centre's_intrinsic_spin_population": 2.87, "dipole_moment_D": 0.0, "highest_filled_level_eV": -7.34, "orbital_gap_eV": 4.68, "zero_point_energy_kJ_per_mol": 15.2, "entropy_at_298_K_J_per_mol_K": 312, "strongest_harmonic_infrared_bands_[cm⁻¹,km/mol]": [[149, 17], [167, 15], [697, 414]], "atoms_Å": "Mo 0.000 0.000 0.000; F -0.450 0.811 -1.603; F -1.284 -0.226 1.315; F 1.733 -0.587 0.285"}}, {"species": "MoF2", "name": "molybdenum difluoride", "formula": "F2Mo", "spin": "quintet", "⟨S²⟩_in_ωB97M-V": 6.006, "spins_tried": ["singlet", "triplet", "quintet"], "electronic_energies_of_other_low_spins_over_this_one_kJ_per_mol": {"broken-symmetry triplet (a mixture of spins, with ⟨S²⟩ = 2.48 in ωB97M-V)": {"ωB97M-V": 63.2, "PBE0-D3(BJ)": 74.5, "r²SCAN-D4": 68.7, "ωB97M(2)": 65.4}}, "starts_relaxed": {"by the learned potential": 30, "by DFT, until clearly higher": 9}, "in_PBE0-D3(BJ)": {"bonds_to_the_centre": [{"ligand": "F", "count": 2, "distances_Å": {"Mo–F": 1.871}, "bond_order": 0.79, "relaxed_force_constant_N_per_m": 399, "ligand's_intrinsic_charge_e": -0.54}], "angles_degrees": {"F–Mo–F": [133]}, "centre's_charge_e": {"intrinsic": 1.07, "Bader": 1.36}, "centre's_intrinsic_spin_population": 3.9, "dipole_moment_D": 2.08, "highest_filled_level_eV": -6.57, "orbital_gap_eV": 3.93, "zero_point_energy_kJ_per_mol": 8.6, "entropy_at_298_K_J_per_mol_K": 292, "strongest_harmonic_infrared_bands_[cm⁻¹,km/mol]": [[136, 9], [638, 62], [671, 213]], "atoms_Å": "Mo 0.000 0.000 0.000; F -1.753 -0.259 0.599; F 1.129 -0.985 -1.120"}}, {"species": "F", "name": "fluorine atom", "formula": "F", "smiles": "[F]", "spin": "doublet", "⟨S²⟩_in_ωB97M-V": 0.752}], "run_times": ["search over shapes, conformers and spins, with the learned potential OrbMol-v2, 2 runs (3 to 4 atoms): 13 to 15 s each on 4 vCPUs (AMD EPYC).", "PBE0-D3(BJ) relaxations and vibrations, in our DFT code, 3 runs (1 to 4 atoms): 4 to 1,029 s each on 4 vCPUs (AMD EPYC).", "single points in four functionals, with PBE0's charges and bond orders, in our DFT code, 5 runs (1 to 4 atoms): 3 to 70 s each on 4 vCPUs (AMD EPYC).", "PBE0 single points without and with spin–orbit coupling, in our DFT code, 3 runs (2 to 4 atoms): 3 to 14 s each on 4 vCPUs (AMD EPYC).", "CCSD(T) in a triple-zeta basis, and MP2 in a quadruple-zeta one, in our DFT code (4 atoms): 66 s on 8 vCPUs (AMD EPYC).", "CCSD(T) in a triple-zeta basis, and MP2 in a quadruple-zeta one, in our DFT code, 2 runs (1 to 3 atoms): 4 to 29 s each on 4 vCPUs (AMD EPYC).", "PBE0-D3(BJ) single points of the two unrelaxed fragments, in our DFT code (3 atoms): 4 s on 4 vCPUs (AMD EPYC)."]}